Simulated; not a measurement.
{"formula": "Ba3GeO5", "space_group": "P-43m", "property": "lattice thermal conductivity", "of": {"temperature_K": 300}, "method": {"name": "harmonic phonons by finite displacements in r²SCAN", "program": "Our DFT code for the forces and phonopy 4.13 for the interpolation, with our own scripts for the force constants and sums", "known_error": "In our tests of r²SCAN, 11 of 136 crystals with a measured structure had an imaginary mode, and in 7 crystals whose lowest mode was at 20i to 73i cm⁻¹, VASP's lay within 9 cm⁻¹ of it."}, "notes": ["The remaining notes are on the crystal's structure and ground state.", "The gap in r²SCAN is typically 20 to 30% too narrow, by our tests."], "caution": "Some of these results are doubtful; see the notes after them.", "values": {"conductivity_W_per_m_K": null}, "structure": {"cell": {"a": 5.57}, "sites": [["Ba", "3c", 0, 0.5, 0.5], ["Ge", "1a", 0, 0, 0], ["O", "1b", 0.5, 0.5, 0.5], ["O", "4e", 0.1828, 0.1828, 0.1828]], "relaxed_in": "r²SCAN", "starting_structure": "a calculated one from the Open Quantum Materials Database"}, "ground_state": {"method": "r²SCAN", "program": "our DFT code", "energy_above_hull_meV_per_atom": 73, "magnetic_order": "none"}, "notes_on_the_results": {"notes": ["No conductivity was calculated, since the Boltzmann equation needs every phonon to be real.", "There are imaginary modes at 1 of the 6 wavevectors that were calculated. The lowest calculated mode is 42i cm⁻¹ at R. It has 74% of its kinetic energy on Ba and 26% on O. O moves furthest. So the crystal would distort at 0 K, unless zero-point motion prevents it. Heat can make such a structure stable, which harmonic phonons can't show.", "The remaining notes are on the crystal's structure and ground state.", "The crystal lies 73 meV per atom above another structure of this formula, one from the Materials Project in space group P4/ncc."]}, "run_times": {"this_property": ["Our DFT code, r²SCAN single point, 5 runs (9 atoms, 128 k-points): 9 to 19 s each on 4 vCPUs (AMD EPYC), summing to 83 s.", "Our DFT code, r²SCAN single point, 27 runs: from 10 s (18 atoms, 64 k-points) to 29 s (36 atoms, 32 k-points) on 16 vCPUs (AMD EPYC), summing to 8.4 min.", "Our DFT code, r²SCAN DFPT permittivity and Born charges with their ground state (9 atoms, 5×5×5 k-mesh, further k-points of its own for the field's response): 20 s on 4 vCPUs (AMD EPYC).", "phonopy, phonon spectrum and thermal properties from given force constants (9 atoms): 2 s on 4 vCPUs (AMD EPYC).", "phonopy, phonon density of states from given force constants (9 atoms): 3 s on 4 vCPUs (AMD EPYC).", "Together these used 2.4 vCPU-hours."]}}